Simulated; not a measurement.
{"material": "amorphous In₅₅Zn₄₅ oxide", "family": "amorphous oxide semiconductors", "design": {"base": "In", "second": "Zn", "second_percent": 45, "third": null, "third_percent": 0, "fourth": null, "fourth_percent": 0}, "nominal_atomic_percent": {"In": 24.18, "O": 56.04, "Zn": 19.78}, "method": "One cell of this glass, which learned potentials quenched from the melt and DFT then relaxed. One cell's values scatter about the glass's. Springs kept the hot anions from pairing. So fast a quench leaves more disorder than a real glass has, and the composition may really crystallise or unmix. VASP then calculated the cells in r²SCAN+rVV10 at one k-point, without spin. A cell counts as relaxed if no force is over 0.15 eV/Å. A learned potential proposes how the ions follow a strain or a field, and directions in which it slides are pinned. That can leave one cell's modulus a fifth too high. The moduli are Voigt's averages, an upper bound. Neighbours are counted within 1.32 times the cation's usual distance to its three nearest anions, and their means are over the cations. The mean bond length averages each kind of bond's median. The formation energy is from the elements' crystals and molecules, whose runs had their own cutoff and k-meshes, with no correction. The electrons' responses are plain r²SCAN's. ε∞ is from our DFT code, by perturbation theory on a 3×3×3 mesh, with the cells as VASP had relaxed them. The ions' part of κ is VASP's, with Born charges from a finite field at one k-point. The spectrum is VASP's, of independent electrons on a 3×3×3 mesh, with the empty bands raised by HSE06's shift. Tauc's line is fitted where α is 30,000 to 200,000 per cm, and no gap is given where it ends well below the cells' lowest transitions. The index is at 633 nm, from our DFT code's ε∞, with that spectrum's dispersion.", "check_against_measurements": {"summary": "Against measurements on dense films and bulk glasses of oxides and oxynitrides, this method's mean error, and its root-mean-square error in a change, were: density 1% low and 5% (45 cases); Young's modulus 18% low and 21% (29 cases); index 1% high and 3% (34 cases); dielectric constant κ 3% low and 37% (76 cases); Tauc gap 13% low and 23% (31 cases, and 1 with no value). Over amorphous materials of all sorts, they were 1% high and 2% for 50 bond lengths, and 1% high and 13% for 53 coordination numbers. No formation energy or thermal conductivity was compared. Those cases had ε∞ from VASP's finite field at one k-point, so the index and κ with our DFT code's ε∞ haven't been compared with measurements.", "properties": {"density": {"bar": "met", "least_change_taken_as_resolved": "12%"}, "Young's modulus": {"bar": "missed, with an error in a change of 21% (23% among films), against a bar of 11% and 64% for predicting no change", "least_change_taken_as_resolved": "26%"}, "refractive index": {"bar": "missed, with an error in a change of 4.1% among films, against a bar of 3.5% and 19% for predicting no change", "least_change_taken_as_resolved": "7%"}, "dielectric constant κ": {"bar": "missed, with an error in a change of 37% (45% among films), against a bar of 15% and 90% for predicting no change", "least_change_taken_as_resolved": "57%"}, "mean bond length": {"bar": "missed, with an error in a change of 2.7% among films, against a bar of 2% and 22% for predicting no change", "least_change_taken_as_resolved": "4%"}, "mean coordination number": {"bar": "missed, with an error in a change of 13% (15% among films), against a bar of 10% and 69% for predicting no change", "least_change_taken_as_resolved": "17%"}}}, "atoms_in_the_cell": {"In": 24, "O": 56, "Zn": 20}, "density_g_per_cm3": 6.341, "youngs_modulus_gpa": 98.953, "mean_coordination": 4.909, "mean_bond_length_angstrom": 2.093, "formation_energy_ev_per_atom": -1.663, "static_dielectric_constant": 15.139, "refractive_index": 2.216, "bulk_modulus_gpa": 100.323, "shear_modulus_gpa": 37.044, "electronic_dielectric_constant": 4.516, "hse06_gap_between_levels_at_gamma_ev": 1.939, "failures": [], "structure_from_the_learned_potential": {"cubic_cell_side_angstrom": 10.939, "positions_angstrom": {"In": [[1.576, 0.104, 5.662], [5.549, 7.512, 5.772], [3.915, 2.655, 5.274], [4.634, 10.592, 3.823], [6.693, 4.536, 7.261], [5.476, 10.613, 6.947], [1.848, 1.124, 1.736], [9.474, 3.566, 1.786], [5.935, 5.524, 3.348], [8.979, 10.815, 6.811], [4.842, 2.613, 9.027], [5.104, 0.08, 10.59], [8.636, 6.403, 9.791], [5.48, 7.632, 9.076], [10.282, 0.932, 10.321], [0.21, 8.819, 8.652], [9.906, 0.96, 3.895], [8.481, 7.05, 1.958], [8.694, 7.06, 6.783], [8.619, 4.518, 4.686], [2.567, 9.227, 0.428], [5.894, 8.682, 1.327], [2.77, 8.054, 3.491], [4.651, 2.809, 2.022]], "O": [[1.054, 9.336, 6.813], [7.045, 10.113, 0.032], [10.354, 7.002, 8.248], [5.026, 4.844, 1.635], [9.016, 10.363, 2.606], [5.418, 6.231, 7.414], [0.241, 3.846, 7.638], [8.753, 1.833, 0.653], [0.264, 2.18, 2.643], [0.505, 10.605, 0.762], [0.117, 5.022, 2.355], [1.495, 7.938, 1.72], [4.639, 0.63, 8.643], [7.555, 7.949, 8.521], [9.74, 7.401, 0.353], [8.429, 5.342, 7.993], [2.539, 1.63, 6.576], [4.842, 3.561, 7.008], [4.643, 8.903, 10.566], [9.782, 10.285, 8.972], [6.111, 9.363, 5.15], [6.697, 7.589, 2.878], [0.538, 10.35, 3.96], [3.172, 0.251, 0.422], [8.102, 0.457, 4.975], [0.863, 2.306, 9.954], [7.942, 3.187, 6.185], [2.495, 4.049, 4.596], [9.186, 2.181, 8.9], [9.148, 4.474, 10.782], [5.627, 3.373, 3.929], [3.047, 3.628, 9.008], [1.963, 8.388, 9.56], [7.112, 5.966, 5.343], [6.374, 3.998, 9.43], [9.213, 8.878, 5.966], [1.385, 7.21, 4.746], [1.045, 5.331, 10.37], [2.607, 3.154, 1.472], [3.151, 9.594, 5.027], [4.169, 6.105, 9.771], [6.255, 10.613, 2.504], [10.063, 5.744, 5.549], [8.725, 2.728, 3.582], [4.242, 6.606, 4.387], [8.1, 5.134, 2.696], [2.348, 6.345, 7.23], [3.986, 9.119, 2.269], [5.482, 2.063, 0.222], [6.834, 6.863, 0.054], [10.528, 1.136, 6.096], [4.571, 8.739, 7.415], [9.96, 7.843, 3.238], [7.267, 10.869, 7.904], [3.462, 1.363, 3.269], [5.28, 1.034, 5.385]], "Zn": [[10.56, 3.916, 9.52], [2.66, 5.752, 5.347], [6.969, 2.034, 4.79], [0.447, 6.432, 0.917], [7.613, 9.777, 3.938], [0.416, 5.682, 7.151], [3.819, 5.143, 7.942], [7.885, 2.968, 10.107], [5.628, 5.266, 10.846], [2.31, 6.512, 9.599], [1.681, 2.542, 8.031], [2.121, 3.725, 10.7], [1.497, 3.754, 3.014], [10.854, 8.697, 4.961], [7.881, 9.698, 9.317], [2.738, 8.402, 6.88], [10.681, 9.363, 2.115], [7.763, 0.379, 1.452], [10.903, 6.244, 3.83], [9.656, 2.728, 7.094]]}}, "structure_relaxed_by_dft": {"cubic_cell_side_angstrom": 10.91, "positions_angstrom": {"In": [[1.569, 0.102, 5.648], [5.521, 7.496, 5.76], [3.901, 2.644, 5.256], [4.626, 10.566, 3.813], [6.679, 4.519, 7.237], [5.448, 10.59, 6.932], [1.831, 1.126, 1.711], [9.446, 3.557, 1.77], [5.923, 5.517, 3.351], [8.953, 10.785, 6.792], [4.826, 2.611, 9.003], [5.112, 0.087, 10.578], [8.625, 6.393, 9.757], [5.457, 7.614, 9.054], [10.24, 0.928, 10.29], [0.21, 8.809, 8.66], [9.881, 0.944, 3.871], [8.46, 7.028, 1.935], [8.669, 7.035, 6.749], [8.593, 4.496, 4.667], [2.576, 9.198, 0.428], [5.891, 8.662, 1.335], [2.746, 8.049, 3.496], [4.641, 2.803, 2.022]], "O": [[1.025, 9.313, 6.8], [7.042, 10.084, 0.042], [10.318, 6.999, 8.221], [5.019, 4.838, 1.64], [9.0, 10.317, 2.585], [5.412, 6.216, 7.393], [0.252, 3.833, 7.615], [8.716, 1.839, 0.644], [0.249, 2.172, 2.614], [0.511, 10.561, 0.72], [0.11, 5.0, 2.339], [1.499, 7.911, 1.716], [4.625, 0.627, 8.634], [7.528, 7.915, 8.488], [9.731, 7.412, 0.335], [8.422, 5.316, 7.967], [2.545, 1.614, 6.568], [4.827, 3.546, 6.986], [4.638, 8.883, 10.543], [9.743, 10.266, 8.931], [6.083, 9.338, 5.142], [6.704, 7.597, 2.903], [0.555, 10.316, 3.93], [3.188, 0.25, 0.446], [8.089, 0.434, 4.953], [0.863, 2.292, 9.952], [7.918, 3.167, 6.164], [2.469, 4.033, 4.607], [9.164, 2.18, 8.872], [9.121, 4.477, 10.755], [5.605, 3.369, 3.922], [3.036, 3.621, 8.994], [1.978, 8.372, 9.526], [7.089, 5.948, 5.327], [6.353, 4.004, 9.397], [9.141, 8.854, 5.907], [1.373, 7.183, 4.745], [1.024, 5.315, 10.33], [2.607, 3.154, 1.481], [3.144, 9.571, 5.032], [4.157, 6.094, 9.752], [6.231, 10.607, 2.489], [10.036, 5.723, 5.529], [8.698, 2.711, 3.564], [4.219, 6.589, 4.371], [8.071, 5.119, 2.679], [2.342, 6.332, 7.235], [3.985, 9.078, 2.273], [5.484, 2.078, 0.222], [6.837, 6.857, 0.083], [10.508, 1.131, 6.071], [4.55, 8.72, 7.414], [9.927, 7.813, 3.221], [7.239, 10.844, 7.884], [3.434, 1.361, 3.274], [5.265, 1.036, 5.374]], "Zn": [[10.533, 3.907, 9.495], [2.655, 5.739, 5.343], [6.955, 2.008, 4.764], [0.456, 6.42, 0.909], [7.618, 9.694, 3.94], [0.412, 5.669, 7.135], [3.819, 5.122, 7.916], [7.851, 2.968, 10.072], [5.616, 5.257, 10.823], [2.29, 6.483, 9.529], [1.684, 2.528, 8.015], [2.117, 3.729, 10.685], [1.486, 3.739, 3.018], [10.813, 8.672, 4.944], [7.852, 9.665, 9.295], [2.719, 8.39, 6.891], [10.654, 9.315, 2.075], [7.745, 0.393, 1.464], [10.876, 6.221, 3.812], [9.639, 2.727, 7.062]]}}, "run_times": ["melt and quench on the learned potential PET-MAD-S 1.6, 6 runs (98 to 100 atoms): 5,509 to 9,706 s each on 4 vCPUs (AMD EPYC, Intel Xeon).", "r²SCAN response to a field in our DFT code, 4 runs (98 to 100 atoms): 29 to 33 s each on one H100."]}